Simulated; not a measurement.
{"formula": "ScRe2O6", "space_group": "P2_1/c", "property": "band gap", "method": {"name": "HSE06, without phonons or spin–orbit coupling, but for the values that name the coupling", "program": "dft", "known_error": "In our tests HSE06 closed several narrow gaps, of up to 0.3 eV, and an optical one of 0.75 eV. A zero can also be false where the real crystal has a lower symmetry."}, "notes": ["The calculation keeps the crystal's symmetry, so it could miss a gap that needs orbitals or charges to order, or atoms to pair."], "values": {"band_gap_eV": 0.0, "band_gap_with_spin_orbit_eV": 0.0}, "structure": {"cell": {"a": 7.485, "b": 4.815, "c": 5.613, "beta": 97.89}, "sites": [["Sc", "2a", 0, 0, 0], ["Re", "4e", 0.3509, 0.0093, 0.3722], ["O", "4e", 0.1185, 0.6753, 0.8261], ["O", "4e", 0.2536, 0.2175, 0.0793], ["O", "4e", 0.4299, 0.7328, 0.1579]], "relaxed_in": "r²SCAN", "starting_structure": "a calculated one from the Materials Project"}, "ground_state": {"method": "r²SCAN", "program": "dft", "energy_above_hull_meV_per_atom": 4, "band_gap_eV": 0.0, "band_gap_with_spin_orbit_eV": 0.0, "magnetic_order": "none"}, "notes_on_the_results": {"notes": ["When HSE06 is made self-consistent with spin–orbit coupling, there is still no gap."]}, "run_times": {"this_property": ["HSE06 single point with band energies (18 atoms, 72 k-points, bands at 7 k-points): 3.1 min on 16 vCPUs (AMD EPYC).", "HSE06 single point (18 atoms, 72 k-points): 81 s on 16 vCPUs (AMD EPYC).", "r²SCAN+SOC single point with band energies (18 atoms, 144 k-points, with a search for the band edges over many further k-points): 35 s on 16 vCPUs (AMD EPYC).", "HSE06+SOC single point with band energies (18 atoms, 72 k-points, bands at 3 k-points): 12 min on 32 vCPUs (AMD EPYC).", "Together these used 8.0 vCPU-hours."]}}